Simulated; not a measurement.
{"formula": "TiNb3Ga2C2", "space_group": "P3m1", "property": "electron–phonon coupling and superconductivity", "method": {"name": "Harmonic phonons and their coupling to the electrons by linear response in r²SCAN, without spin–orbit coupling, and then the isotropic Eliashberg equations, with an assumed μ* of 0.13, the conventional value (arXiv:cond-mat/9604124), which we take at the phonons' root mean square energy", "program": "dft", "known_error": "In our tests on 39 superconductors it gave 0.3 to 5.5 times the measured transition temperature, and typically 1.3 times, on 20 its λ was typically 1.5 times the value inferred from experiment, and a few metals that hardly superconduct, or don't, got transitions of up to 12 K."}, "notes": ["The mesh of phonons stands for a supercell 12 Å wide. The electrons' smearing of 0.4 eV, with which the phonons were calculated, can hide a weak charge-density wave. For the sums over the Fermi surface, the phonons and their coupling were interpolated onto a much denser mesh.", "The anisotropic transition temperature is from equations that let the gap vary over the Fermi surface, and follow the density of states away from the Fermi level.", "A transition temperature of zero means that none was found down to 0.1 K."], "caution": "Some of these results are doubtful; see the notes after them.", "values": {"electron_phonon_coupling_lambda": 0.34, "lambda_by_the_element_that_moves": {"Ti": 0.03, "Nb": 0.15, "Ga": 0.11, "C": 0.04}, "three_lowest_branches_share_of_lambda_percent": 20, "most_strongly_coupled_share_of_the_zone_that_gives_half_of_lambda_percent": 42, "superconducting_temperature_K": 0.0, "superconducting_temperature_at_other_mu_star_K": {"0.10": 0.3, "0.16": 0}, "superconducting_temperature_anisotropic_K": 0.16, "sommerfeld_coefficient_with_phonon_enhancement_mJ_per_K2_per_mol_of_formula_units": 9.0, "states_of_both_spins_at_fermi_level_per_eV_per_atom": 0.36, "plasma_energy_eV": 3.5, "root_mean_square_fermi_speed_1e6_m_per_s": 0.43, "coupling_weighted_logarithmic_mean_phonon_energy_meV": 23, "coupling_weighted_root_mean_square_phonon_energy_meV": 35, "lambda_times_mean_square_phonon_energy_meV2": 410, "phonon_energy_below_which_half_of_lambda_lies_meV": 23, "highest_phonon_energy_meV": 81}, "structure": {"cell": {"a": 3.109, "c": 13.576}, "sites": [["Ti", "1a", 0, 0, 0], ["Nb", "1a", 0, 0, 0.32], ["Nb", "1b", "1/3", "2/3", 0.5017], ["Nb", "1b", "1/3", "2/3", 0.8242], ["Ga", "1a", 0, 0, 0.6628], ["Ga", "1b", "1/3", "2/3", 0.1586], ["C", "1c", "2/3", "1/3", 0.4107], ["C", "1c", "2/3", "1/3", 0.918]], "relaxed_in": "r²SCAN", "starting_structure": "a calculated one from the Open Quantum Materials Database"}, "ground_state": {"method": "r²SCAN", "program": "dft", "energy_above_hull_meV_per_atom": 0, "magnetic_order": "none"}, "notes_on_the_results": {"notes": ["With an eighth of the points on the mesh for the Fermi surface, λ comes out 1% lower. The full mesh's density of states is within 3% of the converged one. The phonons' own mesh wasn't refined. At q = (0, 0, 0.5) and q = (0.5, 0, 0.5) in the reciprocal axes of the cell that is given, where a distortion would double the primitive cell, the phonons are merely interpolated, so an instability there could be missed.", "A run warned that the anisotropic equations gave gaps of both signs. An assumed μ* can then stand for too little repulsion, so their transition temperature may be too high."]}, "run_times": {"this_property": ["r²SCAN single point, 2 runs (8 atoms): 10 s (144 k-points) and 25 s (972 k-points) on 4 vCPUs (Intel Xeon).", "r²SCAN relaxation, 2 runs (8 atoms, 3 steps): 5 s (432 k-points) and 14 s (972 k-points) on 16 vCPUs (Intel Xeon).", "r²SCAN DFPT electron–phonon coupling with its ground state, Boltzmann resistivity and Eliashberg equations (8 atoms, 432 k-points, 16-point q-mesh, 8,192-point fine k- and q-mesh): 21 min on 60 vCPUs (Intel Xeon).", "Together these used 21 vCPU-hours."]}}